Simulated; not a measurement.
{"formula": "La5RuSn3", "space_group": "P6_3/mcm", "property": "Mössbauer parameters", "of": {"nucleus": "119Sn"}, "method": {"name": "r²SCAN", "program": "dft", "known_error": "In our tests its isomer shifts missed 27 measured ones by 0.12 mm/s on average, and its splittings were typically a quarter off, and too large for tin(II)."}, "notes": ["The parameters are for atoms at rest. Velocities are for the γ ray of 23.87 keV. The splitting has the sign of eQVzz, for the excited level's tabulated quadrupole moment Q of −132 mb (Stone, IAEA, INDC(NDS)-0833, 2021).", "The isomer shift is against CaSnO₃ or SnO₂, from the density at the nucleus by a straight line that is fitted to the measured shifts of 27 sites. How well it ranks similar crystals hasn't been tested.", "Spin–orbit coupling is left out, which can move the gradients at and beside Sn. In our tests it moved some heavy elements' by next to nothing, and Bi's in Bi₂Se₃ by over half."], "structure": {"cell": {"a": 9.65, "c": 7.084}, "sites": [["La", "4d", "1/3", "2/3", 0], ["La", "6g", 0.2331, 0, 0.25], ["Ru", "2b", 0, 0, 0], ["Sn", "6g", 0.5912, 0, 0.25]], "relaxed_in": "r²SCAN", "starting_structure": "a guess, made by putting other elements into another crystal's structure, and relaxing or resizing it with learned potentials"}, "values": {"sites": {"Sn": {"isomer_shift_mm_per_s": 1.99, "quadrupole_splitting_mm_per_s": -1.31, "Vzz_1e21_V_per_m2": 14.9, "asymmetry": 0.64, "Vzz_axis": "along c"}}}, "ground_state": {"method": "r²SCAN", "program": "dft", "energy_above_hull_meV_per_atom": 67, "magnetic_order": "none"}, "notes_on_the_results": {"notes": ["By Löwdin's projections, Sn's valence shell holds 1.44 s and 3.11 p electrons, of which the p orbital along the axis of Vzz holds 0.94 electrons, and the two across it 1.08 each on average. These counts move charge from anions to cations, so they compare only between sites with like neighbours, and to about 0.03 electron. In our tests an imbalance of under 0.2 electron followed the gradient poorly. In a few test crystals an s electron was worth about +3.6 mm/s of shift, and a p electron −0.4."]}, "run_times": {"this_property": ["r²SCAN single point with electric field gradients (18 atoms, 441 k-points): 37 s on 16 vCPUs (Intel Xeon).", "r²SCAN single point with electric field gradients (18 atoms, 175 k-points): 43 s on 4 vCPUs (Intel Xeon).", "r²SCAN single point (18 atoms, 175 k-points): 62 s on 4 vCPUs (Intel Xeon).", "Together these used 17 vCPU-minutes."]}}